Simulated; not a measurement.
{"formula": "InGa7N8", "space_group": "Cm", "property": "doping limits", "method": {"name": "r²SCAN supercells of the charged native defects, at one k-point, corrected for their size, and set against HSE06's band edges", "program": "VASP 6.6.1, with our DFT code for the band edges and the permittivity, and pydefect 0.10.1 for the correction", "known_error": "Where two crystals' limits differed by 0.75 eV or more, the one with the lower value had reached the higher measured carrier density in 26 of 26 p-type pairs, mostly against three oxides, and 36 of 47 n-type ones, and in wide gaps the limits can be too hopeful by 0.7 eV or more."}, "notes": ["The limits are from vacancies of In, Ga and N; interstitial In, Ga and N; the antisites N on Ga, N on In, Ga on N, In on N, Ga on In and In on Ga. Of the sites of Ga and N, only three each were calculated. Net charges are in brackets, with any spin. With its electrons paired, each is taken at its usual charges, or, if it has none, at growing charges of both signs, up to one that is too great for it, and beyond 4 only as far as its ions' full charges lead. Unpaired electrons are tried where one of those states has a level for them. A listed state needn't be the defect's stable one anywhere in the gap, and at a high charge may include carriers that the host traps beside it. The supercell has 64 atoms, and its images lie 10.0 Å apart. There, at one mean-value k-point, away from Γ, VASP relaxed 186 defect structures with PBEsol, and then, with r²SCAN, each defect's best at each charge that it held. A relaxation stops, often at its first step in the second functional, once it is predicted to gain under 4 meV more in the first or 8 meV in the second, and that gain is counted. One that runs out of steps may have up to 50 meV left. The size correction (after Kumagai and Oba) uses a static permittivity of 10.0 to 11.0 by axis.", "A limit is the Fermi level at which the first of these native defects costs nothing, and says nothing of whether a dopant dissolves or is shallow.", "The remaining notes are on the crystal's structure and ground state.", "The gap in r²SCAN is typically 20 to 30% too narrow, by our tests."], "caution": "Some of these results are doubtful; see the notes after them.", "structure": {"cell": {"a": 10.509, "b": 6.455, "c": 7.669, "beta": 133.15}, "sites": [["In", "2a", 0, 0, 0], ["Ga", "2a", 0.0865, 0, 0.6668], ["Ga", "2a", 0.501, 0, 0.0054], ["Ga", "2a", 0.578, 0, 0.6665], ["Ga", "4b", 0.2498, 0.2524, 0.5026], ["Ga", "4b", 0.3363, 0.2496, 0.1729], ["N", "2a", 0.2018, 0, 0.0009], ["N", "2a", 0.2747, 0, 0.6686], ["N", "2a", 0.69, 0, 0.0039], ["N", "2a", 0.7544, 0, 0.6489], ["N", "4b", 0.0246, 0.2636, 0.1807], ["N", "4b", 0.4376, 0.2522, 0.5038]], "relaxed_in": "r²SCAN", "starting_structure": "an ordered model of a disordered alloy, made by putting other elements into a structure from the Materials Project or the Crystallography Open Database and relaxing it with the learned potential PET-OMat"}, "values": {"host_band_gap_eV": 2.69, "p_type_limit_above_valence_band_eV": 0.04, "n_type_limit_below_conduction_band_eV": -1.12, "growth_for_these_limits": "the one that needs the least gas"}, "ground_state": {"method": "r²SCAN", "program": "our DFT code", "energy_above_hull_meV_per_atom": 30, "magnetic_order": "none"}, "notes_on_the_results": {"notes": ["Aligned by the mean electrostatic potential, HSE06's valence-band top lies 0.55 eV below r²SCAN's, and its conduction-band bottom 0.28 eV above r²SCAN's, whose gap is 1.87 eV with the supercell's settings. The chemical potentials are bounded by the crystal's competing phases, calculated in our DFT code with r²SCAN at 0 K, and by N₂ at 1000 K and 1 bar, with free energies from CODATA and the NIST-JANAF tables. Any lower form of its own formula is ignored. These energies put the crystal 30 meV per atom above its competing phases of other formulas, which is within the functional's error, so it is taken as level with them, which narrows the chemical potentials' range or fixes them.", "p-type limit: 0.04 eV, counted from the valence-band top into the gap. With the Fermi level there, the N vacancy (3+) costs nothing. The mean of this limit and that from DD-RSH-CAM's edge is too near zero to tell whether p-type doping is hindered. This is with chemical potentials, counted from the elements at 0 K, of 0.00 eV for In, −1.11 eV for Ga and −0.20 eV for N, in equilibrium with elemental In, solid GaN from the Materials Project and solid InN from the Materials Project. By these energies the crystal can't form from N₂ at 1000 K and 1 bar (−1.03 eV for N), so the growth that needs the least of that gas is taken, whether or not it is the best. For p-type doping it is usually the worst.", "In that growth, with the Fermi level at the valence-band top, the formation energies, in the order in which the donors would pin it, are −0.12 eV for the N vacancy (3+), 0.50 eV for the N vacancy (2+, spin 1/2), 1.01 eV for In on N (4+), 1.50 eV for interstitial Ga (3+), 2.20 eV for Ga on N (4+), 1.74 eV for interstitial N (3+), 2.30 eV for In on N (3+, spin 1/2), 1.83 eV for interstitial N (2+, spin 1/2), 3.05 eV for interstitial In (3+), 3.06 eV for Ga on N (3+, spin 1/2), 1.08 eV for the N vacancy (+), 3.71 eV for N on Ga (3+, spin 1/2), 3.60 eV for interstitial Ga (2+, spin 1/2), 3.85 eV for In on N (2+), 3.91 eV for N on Ga (2+), 3.91 eV for Ga on N (2+, spin 1), 4.06 eV for N on In (2+), 2.14 eV for interstitial N (+, spin 1), 4.59 eV for interstitial In (2+, spin 1/2), 4.73 eV for N on In (+, spin 1/2), 5.00 eV for N on Ga (+, spin 1/2), 5.04 eV for Ga on N (+, spin 3/2), 5.40 eV for In on N (+, spin 3/2), 6.02 eV for interstitial Ga (+) and 6.62 eV for interstitial In (+). Around the N vacancy (3+), its 4 nearest Ga (at first 1.98 Å away) move about 0.5 Å outwards.", "n-type limit: −1.12 eV, counted from the conduction-band bottom into the gap, and so inside the band. Only with the Fermi level there would the Ga vacancy (3−) cost nothing. This is in the same growth.", "In that growth, with the Fermi level at the conduction-band bottom, the formation energies, in the order in which the acceptors would pin it, are 3.35 eV for the Ga vacancy (3−), 3.69 eV for the In vacancy (3−), 3.88 eV for the In vacancy (2−, spin 1/2), 3.95 eV for the Ga vacancy (2−, spin 1/2), 8.44 eV for N on Ga (4−), 8.60 eV for N on In (4−), 6.54 eV for the N vacancy (3−), 6.79 eV for N on Ga (3−, spin 1/2), 6.81 eV for N on In (3−, spin 1/2), 7.06 eV for interstitial N (3−), 5.50 eV for the N vacancy (2−, spin 1/2), 6.41 eV for interstitial N (2−, spin 1/2), 6.70 eV for Ga on N (2−), 6.73 eV for N on Ga (2−), 7.15 eV for N on In (2−), 3.69 eV for interstitial N (−), 8.04 eV for In on N (2−), 4.12 eV for the N vacancy (−), 5.74 eV for N on Ga (−, spin 1/2), 6.19 eV for N on In (−, spin 1/2), 6.55 eV for Ga on N (−, spin 1/2) and 7.63 eV for In on N (−, spin 1/2). Where a defect costs more at a greater charge, by these energies it never takes that charge with the Fermi level in the gap. Around the Ga vacancy (3−), its 4 nearest N (at first 1.95 to 1.97 Å away) move about 0.2 Å outwards.", "HSE06 often falls short in a gap this wide. DD-RSH-CAM, a hybrid whose exact exchange follows the crystal's screening in r²SCAN, puts the band edges 3.1 eV apart, by our DFT code and without spin–orbit coupling. With its edges in place of HSE06's, the same defects would give a p-type limit of 0.39 eV and an n-type limit of −1.10 eV. In our tests on four oxides and nitrides, published n-type limits lay within about 0.2 eV of DD-RSH-CAM's, and three p-type ones between the two hybrids'.", "N on Ga (4+), N on In (4+), N on In (3+), Ga on N (6+), Ga on N (5+), In on N (6+) and In on N (5+) are left out, since each doesn't hold that charge here, and takes electrons from the valence band or from distant atoms. N on Ga (6−), N on Ga (5−), N on In (6−), N on In (5−), Ga on N (4−), Ga on N (3−), Ga on In (2−), Ga on In (−), In on N (4−), In on N (3−), In on Ga (2−) and In on Ga (−) are left out, since each doesn't hold that charge here, and gives electrons to the conduction band or to distant atoms. Whether a defect holds a charge was tested only in PBEsol or r²SCAN, so a state that is left out might be held with the Fermi level between r²SCAN's band edge and HSE06's. Both limits lie beyond r²SCAN's own band edges, so such a state could pin the Fermi level sooner. A hole or an electron in a wide orbital that is made of a band's own states is taken to move with that band's edge from r²SCAN to HSE06. The formation energies above include that change, which is 0.28 eV for the N vacancy (2−, spin 1/2). Far inside a band, a charge state that wasn't calculated can form first. So may one that the defect doesn't hold at the band's edge. Such a limit can therefore be too hopeful, by up to about 1 eV."]}, "run_times": {"this_property": ["Our DFT code, r²SCAN single point (16 atoms, 45 k-points): 10 s on 4 vCPUs (AMD EPYC).", "Our DFT code, HSE06 single point (16 atoms, 45 k-points): 62 s on 16 vCPUs (AMD EPYC).", "Our DFT code, r²SCAN single point with band energies (16 atoms, 100 k-points, bands at 4 k-points): 15 s on 4 vCPUs (AMD EPYC).", "Our DFT code, r²SCAN DFPT Γ-point phonons, permittivity and Born charges with their ground state (16 atoms, 96 k-points, 336-point k-mesh for the density and further k-points of its own for the field's response): 2.1 min on 16 vCPUs (AMD EPYC).", "pydefect, finite-size charge corrections, 238 runs: 1 to 3 s each on 4 vCPUs, summing to 8.2 min.", "Our DFT code, r²SCAN DFPT permittivity and Born charges with their ground state (16 atoms, 96 k-points, 336-point k-mesh for the density and further k-points of its own for the field's response): 64 s on 16 vCPUs (AMD EPYC).", "Our DFT code, RPA@r²SCAN dielectric matrix at one q-point with its ground state (16 atoms, 3 k-points, 792 empty bands, 150 eV screening cutoff): 16 s on 16 vCPUs (AMD EPYC).", "Our DFT code, DD-RSH-CAM single point (16 atoms, 45 k-points): 71 s on 16 vCPUs (AMD EPYC).", "Its runs, timed or not, include those on the perfect crystal, and any on an element, but not those behind its hull of competing phases."]}}